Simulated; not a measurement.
{"formula": "BaGeO3", "space_group": "P2_12_12_1", "property": "Seebeck coefficient against doping and temperature", "of": {"carriers": "electrons"}, "method": {"name": "Boltzmann equation at a constant relaxation time, on r²SCAN's bands with spin–orbit coupling", "program": "The DFT code and BoltzTraP2 26.3.1", "known_error": "In our only tests with gaps over 1 eV in r²SCAN, on three oxides and TiCoSb, whose gaps reach 2.2 eV, it fell short of all 14 measured coefficients, typically by a third. Our checks add no k-points between the lines that a note describes, so a value can occasionally be off by several times what they show, above all where many bands cross near an edge, as in a supercell."}, "notes": ["Each mass is that of one parabolic band with as many electrons and the same conductivity or Seebeck coefficient.", "The values without an axis are for grains of all orientations side by side.", "While one sign of carrier conducts, the coefficient depends on how the relaxation time changes with energy, and not on its length. The second set of values has scattering in proportion to the density of states, which in doped crystals missed measurements by more, nearly always falling short, and sometimes had the wrong sign.", "The highest power factor is sought among the dopings of 10¹⁷ to 10²¹ per cm³ that give the coefficient the carriers' own sign, and leave the Fermi level within 0.5 eV of the gap.", "Doping only moves the Fermi level in the static crystal's bands, which is crude at 10²¹ per cm³. Phonon drag and polarons are left out, and whether the crystal can be so doped or so heated isn't calculated.", "The remaining notes are on the crystal's structure and ground state.", "A real form can lie above another if it is made at high pressure or temperature. DFT can also misrank two forms, as r²SCAN puts rutile above anatase, and hcp Co above bcc.", "The gap in r²SCAN is typically 20 to 30% too narrow, by our tests."], "caution": "Some of these results are doubtful; see the notes after them.", "structure": {"cell": {"a": 4.625, "b": 5.733, "c": 12.88}, "sites": [["Ba", "4a", 0.2239, 0.1832, 0.3606], ["Ge", "4a", 0.1745, 0.8072, 0.5761], ["O", "4a", 0.2096, 0.2864, 0.9491], ["O", "4a", 0.2371, 0.1025, 0.5884], ["O", "4a", 0.2446, 0.6154, 0.6757]], "relaxed_in": "r²SCAN", "starting_structure": "a calculated one from the Materials Project"}, "values": {"net_doping_per_cm3": [1e+18, 1e+19, 1e+20, 1e+21], "seebeck_coefficient_microvolt_per_K": {"300 K": [-384, -196, -60, null], "600 K": [-475, -280, -111, null], "900 K": [-529, -333, -152, null]}, "seebeck_coefficient_with_scattering_by_density_of_states_microvolt_per_K": {"300 K": [-339, -155, -37, null], "600 K": [-427, -234, -75, null], "900 K": [-478, -282, -108, null]}, "seebeck_coefficient_by_axis_microvolt_per_K": {"a": {"300 K": [-384, -196, -60, null], "600 K": [-475, -280, -111, null], "900 K": [-528, -332, -151, null]}, "b": {"300 K": [-384, -195, -60, null], "600 K": [-474, -280, -110, null], "900 K": [-528, -331, -150, null]}, "c": {"300 K": [-385, -196, -61, null], "600 K": [-476, -281, -113, null], "900 K": [-531, -334, -154, null]}}, "conductivity_over_relaxation_time_1e18_per_ohm_m_s": {"300 K": [0.065, 0.64, 6.0, null], "600 K": [0.062, 0.62, 5.9, null], "900 K": [0.06, 0.6, 5.8, null]}, "conductivity_over_relaxation_time_by_axis_1e18_per_ohm_m_s": {"a": {"300 K": [0.065, 0.65, 6.1, null], "600 K": [0.063, 0.63, 6.0, null], "900 K": [0.061, 0.61, 5.8, null]}, "b": {"300 K": [0.061, 0.61, 5.7, null], "600 K": [0.059, 0.59, 5.6, null], "900 K": [0.057, 0.57, 5.4, null]}, "c": {"300 K": [0.067, 0.67, 6.3, null], "600 K": [0.065, 0.65, 6.3, null], "900 K": [0.064, 0.63, 6.1, null]}}, "fermi_level_above_the_conduction_band_bottom_eV": {"300 K": [-0.05, 0.02, 0.17, null], "600 K": [-0.15, -0.03, 0.16, null], "900 K": [-0.28, -0.1, 0.14, null]}, "conductivity_mass_in_electron_masses": {"300 K": [0.44, 0.44, 0.47, null], "600 K": [0.45, 0.45, 0.47, null], "900 K": [0.47, 0.47, 0.49, null]}, "seebeck_mass_in_electron_masses": {"300 K": [0.43, 0.43, 0.44, null], "600 K": [0.43, 0.43, 0.44, null], "900 K": [0.44, 0.44, 0.45, null]}, "highest_power_factor_over_relaxation_time_1e10_W_per_m_K2_s": {"300 K": 2.7, "600 K": 7.5, "900 K": 14}, "doping_at_that_power_factor_per_cm3": {"300 K": 2e+19, "600 K": 7e+19, "900 K": 1e+20}, "seebeck_coefficient_at_that_power_factor_microvolt_per_K": {"300 K": -135, "600 K": -133, "900 K": -134}, "gap_of_these_bands_eV": 4.38}, "ground_state": {"method": "r²SCAN", "program": "dft", "energy_above_hull_meV_per_atom": 15, "magnetic_order": "none"}, "notes_on_the_results": {"notes": ["The bands have a gap of 4.38 eV, against a gap of 4.38 eV without spin–orbit coupling.", "The sums count the calculated bands' states within 1.2 eV of the band edges, with BoltzTraP2's limit on the Fermi function's argument (fd._FD_XMAX) set to 60. For the second set, our script finds the mean squared velocity at each energy in bins of 0.005 meV, on up to eight randomly shifted k-meshes.", "BoltzTraP2 interpolated the bands from 549 k-points that symmetry leaves distinct, and misses further points near the edges by about 1 meV. The crystal's lattice planes lie up to 12.9 Å apart, so each k-point near a band edge was put on a line of 16 across the zone, at right angles to those planes. As a check, the sums were repeated with lines of half as many, and with a Fourier series that is smoother from one line to the next, each time with other random shifts. That changes the given tables of Seebeck coefficients and conductivities by 2% or less, with a coefficient's size taken as at least 86 μV/K and at most 500.", "A null Seebeck coefficient at one doping is where the Fermi level would lie over 0.5 eV beyond the gap, which wasn't calculated.", "The remaining notes are on the crystal's structure and ground state.", "The crystal lies 15 meV per atom above another structure of this formula, one from OQMD in space group C2/c."]}, "run_times": {"this_property": ["r²SCAN+SOC single point with band energies, 5 runs (20 atoms, 24 k-points): from 1.9 min (bands at 33 k-points) to 18 min (bands at 220 k-points) on 16 vCPUs, summing to 34 min.", "BoltzTraP2, band interpolation and Boltzmann transport, 3 runs (20 atoms, 40 bands): from 41 s (299 irreducible k-points) to 72 s (549 irreducible k-points) on 4 vCPUs (AMD EPYC), summing to 2.8 min.", "Together these used 9.2 vCPU-hours."]}}